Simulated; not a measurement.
{"property": "adsorption energy", "adsorbate": "H2O", "adsorbate_name": "water", "adsorbate_formula": "H2O", "surface": "a free monolayer of WS₂", "series": ["Adsorption of the hydrides of C, N, O and F on a free monolayer of WS₂, changing the element", "Adsorption of water and the alcohols, ROH, on a free monolayer of WS₂, changing the group R", "Adsorption of oxidants on a free monolayer of WS₂, changing the oxidant", "Adsorption of H2O on layered materials, changing the material"], "definition": "The energy of the slab with one adsorbate, less those of the relaxed clean slab and the free adsorbate, so that a negative one means binding. It has no zero-point, thermal or spin–orbit term.", "method": "Plane-wave PAW DFT, with a dipole correction and Gaussian smearing of 0.01 eV, extrapolated to none. r²SCAN+rVV10 relaxed the slabs at a cutoff of 570 eV with a shifted 2×2 mesh. rev-vdW-DF2, RPBE-D3, HSE06-D3 and ωB97M-V are self-consistent single points on those structures, at 510 eV (570 for ωB97M-V). D3 is the dftd3 library's, with zero damping for RPBE and Becke–Johnson damping for HSE06. The free adsorbate is in a box, at Γ. The DFT code's cutoffs are the middle of a smooth edge, and its single points have its search for lower electronic states. The slab's runs have no spin, and that with the adsorbate was tested for a magnetic state.", "slab": "The sheet has the bulk crystal's lattice, and one atom is held so that it can't drift. Its cell has 32 S and 16 W, and one adsorbate on one side, which is 0.72 per nm².", "search": "The learned potential PET-MAD with D3 proposed poses from 80 starts and 24 further moves. DFT took a few steps in 10 trials, and went on to relax 4. The search was for the whole molecule, and didn't look for its reactions, whose products may lie much lower. Starts were put in contact, so a barrier may lie between the gas and a structure here.", "known_errors": "Against 9 measured energies of hydrocarbons, N₂ and CO on graphite or graphene, r²SCAN+rVV10 passed our check. It missed them by 0.01 eV on average (3% of their mean), and changes between like cases by 0.02 eV (7%). The other methods' errors in the energies were 6% in rev-vdW-DF2 and 6% in RPBE-D3. No other layered crystal was checked, so this case counts as unchecked. In 76 adsorptions of molecules on silicon and, less often, its oxide and nitride, mostly weak ones, the mean differences from our values corrected to CCSD(T) were 8% (0.05 eV) for r²SCAN+rVV10, 10% for rev-vdW-DF2, 12% for ωB97M-V, 15% for RPBE-D3 and 17% for HSE06-D3. In 70 random cases, two searches that were at least as thorough as this one differed by over 0.05 eV in five (by up to 1.2 eV, or about 50%), and in a sixth only one of them found a minimum with the molecule whole. So a lower structure is missed in a few per cent or more. In 25 cases, 1.3 to 2 times the area moved the energy by 0.02 eV on average (1%), and 0.19 at most. In 27 cases on nine crystalline faces, a slab half as thick again moved it by 0.01 eV on average (1%) and 0.08 at most, but on rutile TiO₂(110) the thickness moved it by up to 0.3 eV (12%).", "adsorption_energy_eV": {"r²SCAN+rVV10": -0.14, "rev-vdW-DF2": -0.13, "RPBE-D3": -0.15, "HSE06-D3": -0.17, "ωB97M-V": -0.14}, "agreement": "The 5 functionals agree on the sign. They span 0.04 eV, or 29% of r²SCAN+rVV10's value.", "in_r²SCAN+rVV10": {"geometry": {"about": "A bond here is a distance within 0.4 Å of the sum of two covalent radii, or 0.3 Å with H.", "binding": "No atom of it is within bonding distance of the surface, and it has no ordinary hydrogen bond.", "pair_that_comes_nearest_to_a_bond_ang": {"adsorbate H to surface S": 2.8}, "height_of_its_lowest_O_over_the_outermost_S_ang": 2.95, "its_most_changed_bonds_free_and_adsorbed_ang": {"O–H": [[0.96, 0.962], [0.96, 0.962]]}, "largest_move_in_the_slab_but_for_H_ang": {"S": 0.01}, "shortest_distance_to_its_periodic_images_ang": 11.17}, "parts_of_the_energy_eV": {"straining_the_slab": 0.0, "straining_the_adsorbate": 0.0, "joining_the_two_in_those_shapes": -0.14}, "rVV10's_term_within_the_whole_eV": -0.08, "bader_charges_e": {"net_on_the_adsorbate's_atoms": -0.01}, "dipole_of_the_free_adsorbate_debye": 1.84, "shift_of_the_vacuum_level_on_adsorption_eV": 0.25, "vibrations": {"about": "Harmonic and unscaled. The slab is fixed. Modes against the surface are rough, and those under 100 cm⁻¹ aren't listed.", "free_per_cm": [3914, 3808, 1639], "adsorbed_per_cm": [3878, 3779, 1635, 139], "change_of_zero_point_energy_on_adsorption_eV": 0.02}, "other_relaxed_structures": [{"binding": "No atom of it is within bonding distance of the surface. It donates 1 hydrogen bond.", "energy_from_the_same_zero_eV": -0.14}], "structure": {"about": "In Å, from the slab's nearest atom, with z along the outward normal.", "cell_ang": [[12.682, 0.0, 0.0], [-6.341, 10.983, 0.0], [0.0, 0.0, 20.0]], "adsorbate": ["O 1.54 -0.93 2.95", "H 0.73 -0.52 2.65", "H 1.47 -1.84 2.65"], "nearest_atoms_of_the_slab": ["S 0.00 0.00 0.00", "S 1.59 -2.75 0.00", "S 3.18 0.00 0.01", "S -1.58 -2.75 0.00", "S 1.59 2.74 0.00", "S 4.76 -2.75 0.00", "W 0.00 -1.83 -1.56", "W 1.59 0.91 -1.56", "W 3.17 -1.83 -1.56", "S -3.17 0.00 0.00"]}}, "orbital_levels_from_the_vacuum_eV": {"about": "A thin slab's edges differ from a thick crystal's, and may be those of either face. An empty level within 1.2 eV of the vacuum is left out.", "r²SCAN+rVV10": {"clean_slab_over_the_whole_zone": {"highest_filled": -5.95, "lowest_empty": -3.98}, "free_adsorbate": {"highest_filled": -7.59}, "clean_slab_on_the_mesh": {"highest_filled": -6.01, "lowest_empty": -3.9}, "with_the_adsorbate_on_the_mesh": {"highest_filled": -6.25, "lowest_empty": -4.15, "shares_of_those_on_the_adsorbate": [0.01, 0.0]}}, "HSE06": {"clean_slab_over_the_whole_zone": {"highest_filled": -6.12, "lowest_empty": -3.79}, "free_adsorbate": {"highest_filled": -8.68}, "clean_slab_on_the_mesh": {"highest_filled": -6.19, "lowest_empty": -3.69}, "with_the_adsorbate_on_the_mesh": {"highest_filled": -6.45, "lowest_empty": -3.96, "shares_of_those_on_the_adsorbate": [0.0, 0.0]}}}, "runs_below": "They are those on the slab with its adsorbate, and any that ran out of memory. The references' had like inputs, and are left out with their warnings. The first steps were stopped after six on purpose, which the DFT code can call a failure.", "run_times": ["search for poses with the learned potential PET-MAD-S 1.6.0 and D3 (51 atoms): 279 s on 16 vCPUs (Intel Xeon).", "r²SCAN+rVV10 first steps from several poses in the DFT code, 3 runs (51 atoms): 235 to 555 s each on 8 vCPUs (AMD EPYC).", "r²SCAN+rVV10 relaxation, 4 runs (51 atoms): 30 to 87 s each on 8 vCPUs (AMD EPYC).", "r²SCAN+rVV10 forces at displaced structures, for vibrations, in the DFT code (51 atoms): 985 s on 8 vCPUs (AMD EPYC).", "r²SCAN+rVV10 single point, 3 runs (51 atoms): 201 to 215 s each on 8 vCPUs (AMD EPYC).", "rev-vdW-DF2 and RPBE single points (51 atoms): 35 s on 8 vCPUs (AMD EPYC).", "HSE06 single point (51 atoms): 15 s on one H200.", "ωB97M-V single point (51 atoms): 28 s on one H200."]}